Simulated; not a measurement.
{"formula": "CsKRuF6", "space_group": "Cm", "property": "effective masses", "method": {"name": "r²SCAN without spin–orbit coupling or phonons, as the bare bands' conductivity masses, averaged over each edge's carriers at 300 K", "program": "The DFT code and BoltzTraP2 26.3.1"}, "notes": ["A carrier's mass is the harmonic mean over directions.", "The distance to the next band is the least at one k-point, among the states within 0.1 eV of the edge.", "The moments are held in their order, which a real crystal may have lost at 300 K. Another order, even of nearly the same energy, can halve or double a heavy mass.", "Values are capped at 50 mₑ. A heavier mass is only rough, and the interpolation's noise can make it far too light.", "The remaining notes are on the crystal's structure and ground state.", "r²SCAN can choose the wrong magnetic order, or give one to a crystal that really has none."], "caution": "Some of these results are doubtful; see the notes after them.", "structure": {"cell": {"a": 10.273, "b": 6.13, "c": 4.913, "beta": 90.01}, "sites": [["Cs", "2a", 0, 0, 0], ["K", "2a", 0.3274, 0, 0.4472], ["Ru", "2a", 0.6617, 0, 0.6946], ["F", "2a", 0.5145, 0, 0.9261], ["F", "2a", 0.807, 0, 0.46], ["F", "4b", 0.0783, 0.2706, 0.4833], ["F", "4b", 0.2459, 0.2651, 0.8988]], "relaxed_in": "r²SCAN", "starting_structure": "a calculated one from the Alexandria database"}, "values": {"electron_mass_mₑ": "over 50", "electron_masses_by_direction_mₑ": {"along b": "over 50", "at 17° from [101]": "over 50", "at 22° from [10−1]": "over 50"}, "electron_density_of_states_mass_mₑ": 31, "effective_density_of_conduction_states_at_300_K_per_cm3": 4.4e+21, "distance_to_the_next_conduction_band_of_its_spin_eV": 0.03, "hole_mass_mₑ": 26, "hole_masses_by_direction_mₑ": {"along b": 8.6, "at 11° from [101]": "over 50", "at 28° from [10−1]": "over 50"}, "hole_density_of_states_mass_mₑ": 20, "effective_density_of_valence_states_at_300_K_per_cm3": 2.3e+21, "distance_to_the_next_valence_band_of_its_spin_eV": 0.72}, "ground_state": {"method": "r²SCAN", "program": "dft", "energy_above_hull_meV_per_atom": 20, "magnetic_order": "antiferromagnetic", "kind_of_order_is_decided_in_this_method": false}, "notes_on_the_results": {"notes": ["Electrons: 67 mₑ along b, 690 at 17° from [101] and 17000 at 22° from [10−1], with a harmonic mean of 180. Their density-of-states mass, with all bands and valleys, is 31.4 mₑ. At the edge's own wavevector, the next band of its spin lies 0.07 eV higher. Among the states within 0.1 eV of the edge, that vertical distance falls to about 0.03 eV.", "Holes: 8.59 mₑ along b, 8000 at 11° from [101] and 70000 at 28° from [10−1], with a harmonic mean of 25.7. Their density-of-states mass, with all bands and valleys, is 20.4 mₑ. At the edge's own wavevector, the next band of its spin lies 0.72 eV lower. Among the states within 0.1 eV of the edge, that vertical distance is no smaller.", "The gap of these bands, 0.70 eV, is well under HSE06's, 2.57, so their edges may be other states than the real ones, or have other shapes.", "The magnetic cell is twice as large as the crystal's primitive cell. That folds the bands, so the next band can be the same one, brought from another wavevector.", "The remaining notes are on the crystal's structure and ground state.", "The crystal's relaxation began in space group P3m1 with 9 atoms in the primitive cell, and didn't keep that symmetry.", "The magnetic order is undecided, since the lowest states are too close to rank with confidence.", "Without a U, the gap in r²SCAN of a compound with moments on an open d shell can be several times too narrow.", "The ground state leaves out spin–orbit coupling, which is strong on Ru, and can change or remove the moments, and with them the order and any gap."], "on_the_method": {"known_error": "We have no test on magnets or on bands as narrow as its electrons' and holes', whose masses depend strongly on the functional, and whose real carriers often hop as small polarons."}}, "run_times": {"this_property": ["r²SCAN single point with band energies, 5 runs (18 atoms, 192 k-points, spin-polarised): from 22 s (bands at 2 k-points) to 2.8 min (bands at 320 k-points) on 16 vCPUs, summing to 8.3 min.", "BoltzTraP2, band interpolation and Boltzmann transport (18 atoms, 6 bands, 171 irreducible k-points): 4 s on 4 vCPUs (AMD EPYC).", "Together these used 2.2 vCPU-hours."]}}